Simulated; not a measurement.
{"step": "SiH3Br* → SiH3* + Br*", "face": "tetragonal MoSi₂(112)", "about": "Part of a network of reactions for the thermal atomic layer deposition of MoSi2 on itself. The slab was cut from the crystal at rev-vdW-DF2's lattice (a = 3.215, c = 7.867 Å), and is 8.3 Å thick, with its lowest 57% of atoms held and Si outermost. In rev-vdW-DF2 it had the lowest surface energy of 19 endings of 9 low-index faces that aren't polar, each in its smallest cell, at chemical potentials midway between those of the film's equilibria with its two neighbouring solids. In rev-vdW-DF2's tests of this slab with Cl, CO and an adatom, a finer k-mesh than the energies' moved an energy of adsorption by up to 0.02 eV (1.8%), a wider cell (where the site was the same) by 0.03 eV (2.3%), and more held layers by 0.09 eV (7.4%), where the percentages are of those energies' mean size. Its outer atoms shift off their symmetric places, in patterns that lie within 0.02 eV a cell of one another. The film is taken to be this form of the crystal, though it may grow in another, or be amorphous.", "method": "Plane-wave PAW DFT in our DFT code. rev-vdW-DF2 made the structures and vibrations, from starts that learned potentials proposed, and r²SCAN+rVV10, optB88-vdW and RPBE are single points on those structures. optB88-vdW is close kin to rev-vdW-DF2, so their agreement shows little, and RPBE has no dispersion, so it binds large fragments too weakly. A star marks what is adsorbed. Each fragment is alone in its cell on a clean face, where a film that grows is crowded and rough. Energies are electronic, with no zero-point energy unless they say so. The slab is Mo24Si60, with its lowest 48 atoms held, in a cell of 1.24 nm² by 25 Å, with a dipole correction. Its k-mesh is 2×2 shifted for structures and 3×3 for energies, which are extrapolated from a Gaussian smearing of 0.2 eV. Each energy had a search for lower electronic states. rev-vdW-DF2's also tested for a magnet, and the other methods have spin only where it found one. Wavenumbers are with the slab held still, so by the reduced mass the stretch of a bond to one of its atoms is too low, by up to about half where that atom is much the lighter. Reactants and products are each at their lowest found, and apart, from runs that aren't among those timed here. For a metal complex that any cycle doses, a whole silane, H2, O2, O3 and N2O, that is only among the forms in which it lands from the gas. Free molecules and solids were relaxed in rev-vdW-DF2 too, in cells and meshes of their own, and each method has one cutoff for them and the slab. Atoms count as bonded within 1.22 times the sum of their covalent radii plus 0.1 Å, and hollows of different stacking aren't told apart.", "search": "The learned potential PET-MAD began 18 scans and 40 guesses with the bonds half made, and refined the lowest, which it also tried at 24 other places. Another learned potential climbed from 32 copies of the lowest tops. DFT tried 3 of the lowest paths, and a lower one may exist. Moves between sites and conformers are taken to be faster than the step. One calculator jumped between all these structures, which is the likely cause of any warning on its trajectory's energy.", "known_errors": ["Against 15 barriers of small molecules on Ru, Rh, Ir and NiAl, derived from measurements (three are those of functionals that match molecular beams, one of them RPBE), the mean absolute error was 0.41 eV (46% of the mean size) in rev-vdW-DF2, 0.50 (55%) in r²SCAN+rVV10, 0.35 (39%) in optB88-vdW and 0.16 (18%) in RPBE. On average rev-vdW-DF2 put the 7 from the gas 0.56 eV (77%) too low, the 5 splittings on the surface 0.29 eV (31%) too low and the 3 recombinations 0.28 eV (22%) too high. In rev-vdW-DF2, 29 differences between them of over 0.2 eV (0.87 on average) were 58% off, and 86% had the right sign. So rev-vdW-DF2 missed our pass mark (0.2 eV and 25%, with differences under 50% off and 85% right in sign). RPBE met it. Trends between faces are barely tested. No measured case had a halogen, a precursor or a large ligand, or was on Mo or a silicide.", "A random 162 steps were searched again on PET-MAD alone, about three times as hard and from another seed. In rev-vdW-DF2 its top was over 0.1 eV lower (about 14% of a typical barrier) in 24, and that much higher in 11. Only 10 of the lower ones were converged saddles that lead to the products, and those were at most 0.5 eV lower.", "As a test of the program alone, VASP made r²SCAN+rVV10 single points on the same structures for 1099 steps of smaller fragments without spin. Its barriers differed from our DFT code's by a mean 0.004 eV (0.6% of their mean size), and by at most 0.03."], "outcome": "The top is a saddle that was converged on DFT's forces, with a negative curvature along its mode. DFT relaxations from its two sides gave the structures before and after it. Those could stop at 0.05 eV/Å, so either may be a shelf and no true minimum.", "top_above_the_reactants_eV": {"rev-vdW-DF2": 0.25, "r²SCAN+rVV10": 0.31, "optB88-vdW": 0.3, "RPBE": 0.39, "range": "0.14 eV, 45% of their mean size (0.06 eV without RPBE)"}, "top_above_the_free_molecule_eV": {"rev-vdW-DF2": -0.15, "r²SCAN+rVV10": -0.1, "optB88-vdW": -0.16, "RPBE": 0.53, "range": "0.69 eV, 294% of their mean size (0.06 eV without RPBE)", "signs": "differ, but only by RPBE's"}, "reaction_energy_eV": {"rev-vdW-DF2": -1.21, "r²SCAN+rVV10": -1.34, "optB88-vdW": -1.22, "RPBE": -1.27, "range": "0.13 eV, 10% of their mean size (0.13 eV without RPBE)", "signs": "agree"}, "rates": {"about": "By transition-state theory, at kT/h over the highest in free energy of the top and the two sides, with no tunnelling, diffusion or count of equivalent paths. Where two fragments meet, a constant is per site, and is to be multiplied by both coverages. The adsorbate's atoms vibrate harmonically on a rigid slab, with imaginary modes and those under 50 cm⁻¹ raised to that, which understates the entropy of what is loosely bound.", "°C": [200, 300, 400], "forward": {"rev-vdW-DF2_zero_point_change_to_the_top_eV": -0.03, "rev-vdW-DF2_prefactor_over_the_top_at_300_°C_per_s": "4.7e+11", "log10_rate_constant_per_s": {"rev-vdW-DF2": [9.3, 9.7, 10.0], "r²SCAN+rVV10": [8.7, 9.2, 9.6], "optB88-vdW": [8.7, 9.3, 9.6], "RPBE": [7.8, 8.5, 8.9], "range": [1.5, 1.2, 1.1], "range_without_RPBE": [0.6, 0.5, 0.4]}}, "backward": {"rev-vdW-DF2_zero_point_change_to_the_top_eV": 0.0, "rev-vdW-DF2_prefactor_over_the_top_at_300_°C_per_s": "6.0e+11", "log10_rate_constant_per_s": {"rev-vdW-DF2": [-3.8, -1.1, 0.8], "r²SCAN+rVV10": [-5.8, -2.7, -0.6], "optB88-vdW": [-4.4, -1.6, 0.4], "RPBE": [-5.9, -2.8, -0.7], "range": [2.1, 1.7, 1.5], "range_without_RPBE": [2.0, 1.6, 1.4]}}, "from_the_gas": {"about": "Of an ideal gas that is trapped at every collision, and then either leaves or takes this step, on 15 sites a nm².", "collisions_per_site_and_s_at_10_Pa": [7700.0, 7000.0, 6400.0], "log10_chance_per_collision": {"rev-vdW-DF2": [-2.3, -2.4, -2.5], "r²SCAN+rVV10": [-2.8, -2.9, -2.8], "optB88-vdW": [-2.3, -2.4, -2.5], "RPBE": [-9.5, -8.4, -7.6], "range": [7.2, 6.0, 5.1], "range_without_RPBE": [0.5, 0.5, 0.3]}}}, "in_rev-vdW-DF2": {"apart": {"SiH3Br*": "no bond to the slab", "Br*": "Br to 1 Si", "SiH3*": "Si to 1 Si"}, "along_the_path": {"before": {"eV_against_the_top_on_the_structures_mesh": -0.24, "parting_Si1–Br5_Å": 2.26, "bonded": "no bond to the slab"}, "top": {"eV_against_the_top_on_the_structures_mesh": 0.0, "parting_Si1–Br5_Å": 2.43, "bonded": "Br to 1 Si"}, "after": {"eV_against_the_top_on_the_structures_mesh": -1.4, "parting_Si1–Br5_Å": 4.4, "bonded": "Si to 1 Si; Br to 1 Si"}}, "at_the_top": {"bonds_to_the_slab_Å": {"Br5–Si(s)": [2.67]}, "own_bonds_Å": {"Si1–H2": 1.49, "Si1–H3": 1.49, "Si1–H4": 1.49, "Si1–Br5": 2.43}, "bader_charge_e": -0.1, "bader_charges_e": {"Si1": 2.38, "H2": -0.64, "H3": -0.63, "H4": -0.64, "Br5": -0.57}, "work_function_eV": {"clean": 4.58, "with_it": 4.52}, "largest_move_of_a_slab_atom_Å": 0.16, "wavenumbers_cm-1": "139i 39 57 94 120 199 325 556 650 712 728 928 2048 2151 2168", "structure_Å": "Si1 0.00 0.00 2.36; H2 -0.05 0.65 3.70; H3 0.93 0.71 1.44; H4 -1.18 -0.88 2.15; Br5 1.53 -1.86 2.66; Si(s) 1.71 -2.01 0.00"}}, "notes": ["SiH3Br* is taken as it lands from the gas, with no full bond from its Si to the slab. A form with one may be much lower, and may be the one in which it lands on another face.", "In RPBE the reactant lies above the free molecule at this structure, so that method's rates here mean little."], "run_times": ["a search for a fragment's poses with the learned potential PET-MAD (89 atoms): 192 s on 16 vCPUs (AMD EPYC).", "a search for a step's saddles with the learned potential PET-MAD (89 atoms): 1,132 s on 16 vCPUs (AMD EPYC).", "rev-vdW-DF2 search for a saddle and its ends in our DFT code, with the learned potential PET-MAD choosing the steps (89 atoms): 839 s on 16 vCPUs (AMD EPYC).", "rev-vdW-DF2 relaxation of a slab in our DFT code (84 atoms): 23 s on 16 vCPUs (AMD EPYC).", "rev-vdW-DF2 single point on a slab in our DFT code, with a search for lower electronic states, 3 runs (84 to 89 atoms): 16 to 286 s each on 16 vCPUs (AMD EPYC).", "r²SCAN+rVV10 single point on a slab in our DFT code, with a search for lower electronic states, 2 runs (84 to 89 atoms): 92 to 170 s each on 16 vCPUs (AMD EPYC).", "optB88-vdW single point on a slab in our DFT code, with a search for lower electronic states, 2 runs (84 to 89 atoms): 29 to 66 s each on 16 vCPUs (AMD EPYC).", "RPBE single point on a slab in our DFT code, with a search for lower electronic states, 2 runs (84 to 89 atoms): 37 to 41 s each on 16 vCPUs (AMD EPYC).", "searches for saddles and their ends with a learned potential, and not DFT (89 atoms): 20 s on one shared H100.", "rev-vdW-DF2 force constants of an adsorbate by finite differences in our DFT code (89 atoms): 401 s on 16 vCPUs (AMD EPYC)."]}